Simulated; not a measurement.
{"formula": "NaSn(HPO4)F", "space_group": "Pnma", "property": "band gap under pressure", "method": {"name": "r²SCAN+rVV10, from cells of slightly less and more volume with the shape and atoms relaxed, at 0 K", "program": "dft", "known_error": "In our tests of r²SCAN on nine mostly stiff crystals without moments, the gap's dE/d ln V was on average 1.0 eV from the measured one and its dE/dP 7 meV per GPa, though a soft crystal's error per GPa can be many times that."}, "notes": ["Its molecules, chains or layers are only weakly bound to one another, so the modulus, and any slope per GPa, is rough.", "The slopes leave out spin–orbit coupling, which can change them.", "The remaining notes are on the crystal's structure and ground state.", "The gap in r²SCAN+rVV10 is typically 20 to 30% too narrow, by our tests."], "caution": "Some of these results are doubtful; see the notes after them.", "structure": {"cell": {"a": 4.74, "b": 5.187, "c": 18.553}, "sites": [["Na", "4c", 0.2252, 0.25, 0.008], ["Sn", "4c", 0.286, 0.25, 0.6411], ["H", "4c", 0.1822, 0.25, 0.2557], ["P", "4c", 0.263, 0.25, 0.3714], ["O", "4c", 0.3493, 0.25, 0.2872], ["O", "4c", 0.4461, 0.25, 0.1232], ["O", "8d", 0.0997, 0.5091, 0.9039], ["F", "4c", 0.1645, 0.25, 0.5358]], "relaxed_in": "r²SCAN+rVV10", "starting_structure": "a measured one from the Crystallography Open Database"}, "values": {"gap_slope_with_pressure_meV_per_GPa": -48.6, "gap_slope_with_log_volume_eV": 1.84, "least_direct_gap_slope_with_log_volume_eV": 0.34, "hydrostatic_bulk_modulus_GPa": 37.8}, "ground_state": {"method": "r²SCAN+rVV10", "program": "dft", "energy_above_hull_meV_per_atom": 0, "band_gap_eV": 3.79, "band_gap_with_spin_orbit_eV": 3.78, "magnetic_order": "none"}, "notes_on_the_results": {"notes": ["With 2% less and more volume (steps of 0.02 in ln V), and the shape and atoms relaxed, the pressure changes by +0.81 and −0.71 GPa, which is a bulk modulus of 37.8 GPa. Each 1% of volume changes a by 0.41%, b by 0.22% and c by 0.37%.", "The r²SCAN+rVV10 gap changes by −37 meV when squeezed and by +36 meV when stretched, so dE/d ln V is 1.84 eV and dE/dP is −48.6 meV per GPa.", "The least direct gap changes by −7 meV when squeezed and by +6 meV when stretched, so its dE/d ln V is 0.34 eV and its dE/dP is −8.9 meV per GPa.", "In this method a strain lowers the structure's energy, so it is mechanically unstable, and these results are for it with its symmetry kept.", "A slope of under 1 eV in the volume is within the method's error, so even its sign is unsure."]}, "run_times": {"this_property": ["r²SCAN+rVV10 relaxation in a fixed cell, 6 runs (36 atoms, 84 k-points): from 16 s (1 step) to 55 s (8 steps) on 16 vCPUs (AMD EPYC), summing to 3.6 min.", "r²SCAN+rVV10 single point with band energies, 3 runs (36 atoms, 24 k-points): from 10 s (bands at 35 k-points) to 14 s (bands at 45 k-points) on 16 vCPUs (AMD EPYC), summing to 35 s.", "Together these used 67 vCPU-minutes."]}}